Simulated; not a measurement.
{"formula": "KSrPS4", "space_group": "Pnma", "property": "phonon spectrum", "method": {"name": "harmonic phonons by finite displacements in r²SCAN+rVV10", "program": "The DFT code for the forces and phonopy 4.13 for the interpolation, with our own scripts for the force constants and sums", "known_error": "In our tests of r²SCAN on insulators without moments, the highest optical frequency at Γ, without any longitudinal shift, was typically 1.3% from the measured one (91 crystals) and the entropy at 298 K 1.2% (62), with nine in ten within about 6 and 4%, but one soft polar mode was 30% too low."}, "notes": ["The force constants are from frozen waves at 8 distinct wavevectors, on a superlattice that is at least 13 Å across.", "The LO–TO splitting is from Born charges and ε∞ found by perturbation theory with r²SCAN.", "The optical frequencies at Γ are without the shift of the longitudinal modes.", "The sums over the modes are given whether or not the crystal survives to each temperature, and leave out anharmonicity and thermal expansion.", "An instability between the calculated wavevectors could be missed, as could a weak one to a uniform strain.", "The Debye temperature is that of a Debye spectrum with the same mean frequency, and can lie far from the usual one, which rests on the sound waves.", "Wavevectors q are in the reciprocal axes of the conventional cell.", "The remaining notes are on the crystal's structure and ground state.", "The gap in r²SCAN+rVV10 is typically 20 to 30% too narrow, by our tests."], "caution": "Some of these results are doubtful; see the notes after them.", "values": {"has_imaginary_modes": null, "highest_frequency_cm-1": 600, "optical_frequencies_at_gamma_cm-1": [12, 34, 35, 36, 51, 54, 54, 60, 64, 65, 72, 72, 77, 78, 81, 82, 86, 88, 89, 99, 103, 106, 106, 107, 108, 113, 117, 117, 120, 128, 134, 138, 141, 141, 141, 143, 144, 145, 146, 148, 153, 160, 165, 167, 170, 199, 200, 209, 210, 225, 225, 226, 226, 252, 253, 253, 255, 277, 278, 278, 279, 290, 291, 295, 296, 427, 427, 427, 428, 546, 546, 551, 551, 552, 553, 561, 565, 571, 584, 585, 587], "highest_longitudinal_frequency_at_gamma_cm-1": 600, "frequencies_at_zone_boundary_cm-1": {"q = (1/2, 0, 0)": [7, 7, 22, 22, 35, 35, 36, 36, 52, 52, 64, 64, 68, 68, 72, 72, 82, 82, 85, 85, 88, 88, 104, 104, 107, 107, 107, 107, 115, 115, 117, 117, 136, 136, 136, 136, 143, 143, 144, 144, 146, 146, 154, 154, 166, 166, 171, 171, 200, 200, 209, 209, 225, 225, 226, 226, 252, 252, 254, 254, 277, 277, 279, 279, 290, 290, 297, 297, 427, 427, 428, 428, 546, 546, 551, 551, 553, 553, 567, 567, 579, 579, 592, 592], "q = (0, 0, 1/2)": [32, 32, 41, 41, 42, 42, 44, 44, 55, 55, 63, 63, 63, 63, 70, 70, 88, 88, 91, 91, 99, 99, 100, 100, 106, 106, 110, 110, 115, 115, 122, 122, 124, 124, 132, 132, 134, 134, 137, 137, 147, 147, 158, 158, 159, 159, 179, 179, 203, 203, 207, 207, 228, 228, 230, 230, 253, 253, 253, 253, 277, 277, 282, 282, 291, 291, 294, 294, 426, 426, 429, 429, 542, 542, 553, 553, 555, 555, 558, 558, 590, 590, 600, 600], "q = (1/2, 0, 1/2)": [33, 33, 40, 40, 42, 42, 43, 43, 55, 55, 63, 63, 64, 64, 71, 71, 88, 88, 91, 91, 98, 98, 99, 99, 109, 109, 111, 111, 114, 114, 115, 115, 126, 126, 132, 132, 134, 134, 139, 139, 147, 147, 156, 156, 160, 160, 179, 179, 203, 203, 207, 207, 228, 228, 230, 230, 253, 253, 253, 253, 277, 277, 282, 282, 291, 291, 294, 294, 426, 426, 428, 428, 542, 542, 553, 553, 555, 555, 558, 558, 590, 590, 600, 600], "q = (0, 1/2, 0)": [46, 46, 47, 47, 55, 55, 57, 57, 60, 60, 63, 63, 68, 68, 68, 68, 90, 90, 91, 91, 99, 99, 99, 99, 108, 108, 120, 120, 122, 122, 124, 124, 127, 127, 132, 132, 141, 141, 142, 142, 156, 156, 156, 156, 170, 170, 173, 173, 213, 213, 214, 214, 220, 220, 220, 220, 264, 264, 265, 265, 273, 273, 273, 273, 283, 283, 283, 283, 424, 424, 424, 424, 541, 541, 542, 542, 561, 561, 570, 570, 578, 578, 584, 584], "q = (1/2, 1/2, 0)": [46, 46, 46, 46, 56, 56, 56, 56, 61, 61, 61, 61, 68, 68, 68, 68, 91, 91, 91, 91, 99, 99, 99, 99, 113, 113, 113, 113, 121, 121, 121, 121, 132, 132, 132, 132, 141, 141, 141, 141, 156, 156, 156, 156, 171, 171, 171, 171, 213, 213, 213, 213, 220, 220, 220, 220, 265, 265, 265, 265, 273, 273, 273, 273, 283, 283, 283, 283, 424, 424, 424, 424, 541, 541, 541, 541, 565, 565, 565, 565, 582, 582, 582, 582], "q = (0, 1/2, 1/2)": [46, 46, 49, 49, 64, 64, 64, 64, 66, 66, 68, 68, 78, 78, 79, 79, 83, 83, 83, 83, 96, 96, 96, 96, 106, 106, 108, 108, 119, 119, 122, 122, 127, 127, 131, 131, 141, 141, 146, 146, 158, 158, 158, 158, 173, 173, 174, 174, 213, 213, 213, 213, 223, 223, 224, 224, 263, 263, 263, 263, 276, 276, 276, 276, 282, 282, 282, 282, 424, 424, 424, 424, 543, 543, 544, 544, 564, 564, 568, 568, 583, 583, 586, 586], "q = (1/2, 1/2, 1/2)": [48, 48, 48, 48, 62, 62, 62, 62, 68, 68, 68, 68, 79, 79, 79, 79, 83, 83, 83, 83, 96, 96, 96, 96, 107, 107, 107, 107, 120, 120, 120, 120, 129, 129, 129, 129, 144, 144, 144, 144, 158, 158, 158, 158, 173, 173, 173, 173, 213, 213, 213, 213, 223, 223, 223, 223, 263, 263, 263, 263, 276, 276, 276, 276, 282, 282, 282, 282, 424, 424, 424, 424, 543, 543, 543, 543, 566, 566, 566, 566, 585, 585, 585, 585]}, "dispersion_cm-1": {"(ζ, 0, 0)": {"ζ = 0": [0, 0, 0, 12, 34, 35, 36, 51, 54, 54, 60, 64, 65, 72, 75, 77, 78, 81, 82, 86, 88, 89, 99, 103, 106, 106, 107, 108, 113, 117, 117, 128, 128, 134, 138, 141, 141, 141, 144, 144, 146, 148, 153, 154, 165, 167, 170, 173, 199, 200, 209, 210, 225, 225, 225, 226, 252, 253, 253, 255, 277, 278, 279, 279, 290, 291, 296, 297, 427, 427, 427, 428, 546, 546, 551, 551, 552, 553, 565, 571, 573, 585, 587, 594], "ζ = 1/4*": [3, 11, 11, 18, 31, 35, 36, 49, 51, 53, 62, 64, 65, 72, 72, 75, 80, 82, 82, 87, 88, 89, 101, 105, 106, 106, 106, 108, 112, 117, 117, 122, 133, 134, 137, 138, 142, 143, 144, 144, 146, 147, 153, 154, 165, 166, 171, 172, 199, 200, 209, 210, 225, 225, 226, 226, 252, 253, 254, 255, 277, 277, 279, 279, 290, 291, 297, 297, 427, 427, 428, 428, 546, 546, 551, 551, 552, 553, 565, 569, 575, 583, 589, 593], "ζ = 1/2": [7, 7, 22, 22, 35, 35, 36, 36, 52, 52, 64, 64, 68, 68, 72, 72, 82, 82, 85, 85, 88, 88, 104, 104, 107, 107, 107, 107, 115, 115, 117, 117, 136, 136, 136, 136, 143, 143, 144, 144, 146, 146, 154, 154, 166, 166, 171, 171, 200, 200, 209, 209, 225, 225, 226, 226, 252, 252, 254, 254, 277, 277, 279, 279, 290, 290, 297, 297, 427, 427, 428, 428, 546, 546, 551, 551, 553, 553, 567, 567, 579, 579, 592, 592]}, "(0, ζ, 0)": {"ζ = 0": [0, 0, 0, 12, 34, 36, 51, 54, 54, 60, 62, 64, 65, 72, 72, 77, 78, 82, 86, 88, 89, 89, 99, 103, 106, 106, 107, 108, 113, 117, 117, 120, 128, 134, 138, 141, 141, 141, 143, 145, 146, 148, 153, 160, 163, 165, 167, 170, 200, 200, 209, 210, 225, 225, 225, 226, 252, 253, 253, 259, 277, 278, 278, 279, 290, 291, 295, 296, 427, 427, 427, 428, 546, 546, 551, 551, 553, 561, 565, 571, 579, 584, 585, 587], "ζ = 1/4*": [24, 25, 31, 46, 47, 50, 51, 53, 61, 63, 64, 66, 68, 69, 74, 76, 79, 83, 86, 87, 95, 96, 98, 103, 105, 109, 112, 115, 115, 115, 122, 123, 128, 137, 138, 138, 141, 142, 145, 145, 149, 151, 155, 162, 162, 163, 164, 168, 206, 206, 212, 212, 222, 223, 224, 224, 258, 259, 259, 262, 275, 275, 276, 277, 285, 286, 290, 291, 425, 425, 426, 426, 542, 543, 547, 549, 560, 563, 566, 570, 579, 581, 584, 585], "ζ = 1/2": [46, 46, 47, 47, 55, 55, 57, 57, 60, 60, 63, 63, 68, 68, 68, 68, 90, 90, 91, 91, 99, 99, 99, 99, 108, 108, 120, 120, 122, 122, 124, 124, 127, 127, 132, 132, 141, 141, 142, 142, 156, 156, 156, 156, 170, 170, 173, 173, 213, 213, 214, 214, 220, 220, 220, 220, 264, 264, 265, 265, 273, 273, 273, 273, 283, 283, 283, 283, 424, 424, 424, 424, 541, 541, 542, 542, 561, 561, 570, 570, 578, 578, 584, 584]}, "(0, 0, ζ)": {"ζ = 0": [0, 0, 0, 12, 34, 35, 36, 51, 54, 56, 60, 64, 69, 72, 72, 77, 78, 81, 82, 86, 88, 89, 99, 103, 106, 106, 107, 108, 113, 117, 117, 120, 128, 134, 138, 141, 141, 141, 143, 144, 145, 148, 153, 160, 165, 167, 170, 181, 199, 200, 209, 210, 225, 225, 226, 227, 252, 253, 253, 255, 278, 278, 279, 281, 290, 291, 295, 299, 427, 427, 427, 429, 546, 546, 551, 551, 552, 553, 561, 571, 581, 584, 587, 600], "ζ = 1/4*": [9, 23, 25, 32, 34, 37, 40, 48, 57, 58, 62, 63, 67, 70, 70, 72, 84, 85, 88, 92, 93, 93, 98, 102, 104, 104, 106, 110, 111, 116, 117, 123, 130, 132, 132, 135, 136, 137, 143, 144, 146, 147, 154, 157, 158, 165, 175, 181, 200, 201, 208, 209, 226, 227, 227, 230, 252, 253, 253, 254, 276, 278, 281, 282, 290, 291, 295, 297, 426, 427, 428, 429, 543, 544, 552, 553, 553, 554, 561, 563, 587, 587, 594, 600], "ζ = 1/2": [32, 32, 41, 41, 42, 42, 44, 44, 55, 55, 63, 63, 63, 63, 70, 70, 88, 88, 91, 91, 99, 99, 100, 100, 106, 106, 110, 110, 115, 115, 122, 122, 124, 124, 132, 132, 134, 134, 137, 137, 147, 147, 158, 158, 159, 159, 179, 179, 203, 203, 207, 207, 228, 228, 230, 230, 253, 253, 253, 253, 277, 277, 282, 282, 291, 291, 294, 294, 426, 426, 429, 429, 542, 542, 553, 553, 555, 555, 558, 558, 590, 590, 600, 600]}}, "density_of_states": {"bin_width_cm-1": 40, "percent_of_modes": [3, 16, 17, 16, 5, 9, 9, 5, 0, 0, 5, 0, 0, 6, 8, 0]}, "mean_frequency_cm-1": 219, "mean_frequency_by_element_cm-1": {"K": 91, "Sr": 107, "P": 415, "S": 230}, "debye_temperature_of_the_mean_frequency_K": 421, "widest_gap_cm-1": 125, "branch_groups": [{"branches": 48, "range_cm-1": [0, 181], "kinetic_energy_percent": {"S": 45, "K": 25, "Sr": 24}}, {"branches": 8, "range_cm-1": [199, 231], "kinetic_energy_percent": {"S": 93}}, {"branches": 4, "range_cm-1": [252, 265], "kinetic_energy_percent": {"S": 83, "P": 17}}, {"branches": 8, "range_cm-1": [273, 299], "kinetic_energy_percent": {"S": 87, "P": 11}}, {"branches": 4, "range_cm-1": [424, 429], "kinetic_energy_percent": {"S": 99}}, {"branches": 12, "range_cm-1": [541, 600], "kinetic_energy_percent": {"P": 62, "S": 37}}], "zero_point_energy_meV_per_atom": 40.8, "vibrational_free_energy_meV_per_atom": {"50 K": 40, "100 K": 35, "200 K": 16, "298 K": -13, "600 K": -143, "1000 K": -373}, "vibrational_entropy_J_per_K_mol_atoms": {"50 K": 4.8, "100 K": 12.4, "200 K": 24.2, "298 K": 32.5, "600 K": 48.8, "1000 K": 61.2}, "isochoric_heat_capacity_J_per_K_mol_atoms": {"50 K": 7.8, "100 K": 14.1, "200 K": 19.7, "298 K": 22.0, "600 K": 24.1, "1000 K": 24.6}, "isochoric_specific_heat_at_298_K_J_per_g_K": 0.539, "mean_on_site_force_constant_N_per_m": {"K": 22, "Sr": 76, "P": 388, "S": 141}, "rms_displacement_along_one_axis_at_298_K_Å": null, "rms_displacement_along_one_axis_at_0_K_Å": null, "rms_displacement_by_axis_at_298_K_Å": null}, "structure": {"cell": {"a": 16.677, "b": 6.62, "c": 6.549}, "sites": [["K", "4c", 0.2117, 0.25, 0.0235], ["Sr", "4c", 0.4768, 0.25, 0.21], ["P", "4c", 0.4014, 0.25, 0.7214], ["S", "4c", 0.0222, 0.25, 0.8435], ["S", "4c", 0.3305, 0.25, 0.4696], ["S", "8d", 0.1224, 0.5028, 0.3981]], "relaxed_in": "r²SCAN+rVV10", "starting_structure": "a measured one from the Crystallography Open Database"}, "ground_state": {"method": "r²SCAN+rVV10", "program": "dft", "energy_above_hull_meV_per_atom": 0, "magnetic_order": "none"}, "notes_on_the_results": {"notes": ["No mode is imaginary at the wavevectors that were calculated. Between them the interpolation dips to 8i cm⁻¹ in a few modes, which is probably its own error. Calculated directly at q = (0, 0, 1/6), where it gave 8i, the lowest mode is 7 cm⁻¹.", "The mode of 7 cm⁻¹ at q = (1/2, 0, 0) is within the calculation's noise of zero, and so might be imaginary.", "The zone's boundary is listed only where a wave doubles the cell. The softest mode there has 46% of its kinetic energy on S, 32% on Sr, 11% on P and 11% on K, and moves the atoms mostly along c.", "The displacements are unsettled and may be far off, and the sums at 50 to 200 K are less sure than the rest, since they rest on the longest waves, which the interpolation makes too soft.", "The dispersion's lines are in the reciprocal axes of the conventional cell, and run from Γ up to the wave that doubles the primitive cell. A point with * is interpolated, which is least sure for the lowest branches, and can make a real mode imaginary. At ζ = 0 the longitudinal modes have their shift for that direction. Here the interpolation may well make the lowest modes too soft."]}, "run_times": {"this_property": ["r²SCAN+rVV10 single point, 124 runs: from 13 s (28 atoms, 32 k-points) to 4.2 min (168 atoms, 8 k-points) on 16 vCPUs, summing to 89 min.", "r²SCAN DFPT permittivity and Born charges with their ground state (28 atoms, 18 k-points, further k-points of its own for the field's response): 74 s on 16 vCPUs (AMD EPYC).", "phonopy, phonon spectrum and thermal properties from given force constants (28 atoms): 12 s on 4 vCPUs (Intel Xeon).", "phonopy, phonon density of states from given force constants (28 atoms): 2 s on 4 vCPUs (Intel Xeon).", "phonopy, phonon dispersion from given force constants (28 atoms): 2 s on 4 vCPUs (Intel Xeon).", "Together these used 24 vCPU-hours."]}}